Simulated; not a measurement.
{"title": "The residual resistivity of W (bcc) with V on sites of W, 6.0 for each 100 of all its sites", "composition, at.%": {"W": 94.0, "V": 6.0}, "the perfect crystal": "W (bcc), Im-3m (229)", "series": ["The residual resistivity of W (bcc) with V on sites of W", "The residual resistivity of W (bcc) with defects, about 6 for each 100 of all the crystal's sites", "The residual resistivity of metals with V on sites of the host, about 6 for each 100 of all the crystal's sites"], "method": "The Kubo–Greenwood formula, summed by our own script on the levels and velocities of plane-wave PAW DFT in VASP 6.6.1, in r²SCAN, PBEsol and LDA, all on structures that PBEsol relaxed at 400 eV on 2×2×2 k-points. Each method has one self-consistent run on each cell, on 8 other inequivalent k-points, at 400 eV, with a Gaussian smearing of 0.1 eV and the PBE PAW datasets V_pv and W. These cells have no spin, since PBEsol, begun with parallel moments, had kept none over 0.15 μB by the end of its relaxation, though its iterations can lose weak ones. A periodic cell conducts perfectly by itself, so each one's conductivity, as a mean over directions, was summed with an added scattering rate η of 0.1 to 0.5 eV (a Lorentzian's half width), and fitted to 1/(ρ + aη) + cη. The result is the cells' mean ρ, and the extrapolation is our own. The atoms are at rest, so it leaves out phonons, as well as grain boundaries, surfaces, spin–orbit coupling and localisation beyond the cell.", "structures found by": "Three supercells of different shapes each had 200 W sites. In each, 12 random W atoms were replaced by V. Each cell was shaken and relaxed on the learned potential PET-MAD, and PBEsol then relaxed its atoms and its cell. The disorder is frozen in, and wasn't annealed. We didn't calculate whether the crystal would hold so much, or would hold it in this form, so a real film may instead have other defects, clusters or a second phase.", "our tests": "We compared about 680 of our results with about 3 defects for each 100 sites, in PBEsol, with the dilute limit by another method and program, which they needn't match exactly. In hosts with ample carriers, about 530 defects with no spin gave a median of 0.99 times that limit, with four fifths between 0.78 and 1.22 times, and all between 0.3 and 2.5. Another 70 weak scatterers, whose limit is under 5 µΩ·cm, gave 0.8 to 2.3 times, and 34 that were run with spin 0.2 to 1.9. In semimetals and other hosts with few carriers, 46 gave 0.1 to 3.3 times. That leaves out the cases that we call unresolved and ten whose guests lay in another place, and no larger amount was compared. The functionals share these errors, so their spread is no bound on them.", "lab check": "This method narrowly passed its lab check on crystals. r²SCAN (or PBEsol, for three with moments) was off by a factor of 1.32 on average, where our limit for passing is 1.35, against the measured residual resistivities of 21 crystals with 2 to 26% of vacancies or solutes. It gave 0.6 to 1.3 times the measured value, but 3.5 times for one nitride whose perfect crystal is unstable. It put in the right order all ten pairs that differ only in amount, and whose measured values differ by over 20%. None had interstitials or exchanged atoms, and none was of NiAl, TiN, Ru, Mo, Rh or Ir.", "doubts": ["The perfect crystal should give zero, but gives 0.11 µΩ·cm in r²SCAN, 0.13 µΩ·cm in PBEsol and 0.12 µΩ·cm in LDA, as the fit can take low transitions between a crystal's own bands for scattering. This value may be too high by about as much.", "Spin–orbit coupling, which these values lack, raised the resistivity of a lone defect of their sort by 56% in our other runs.", "Some of these results are doubtful; see the notes after them."], "the methods' range, as % of their mean": 6, "each element's rough share of the states at the Fermi level within the atoms' spheres, in r²SCAN, %": {"W": 92, "V": 8}, "the first cell": {"vectors, Å": [[-3.127, -6.264, -12.535], [3.128, -12.524, 6.265], [-14.099, -1.567, 4.707]], "atoms, Å": [["V", -4.7, -17.22, -4.7], ["V", -7.83, -17.22, 1.57], ["V", -1.56, -14.09, -1.56], ["V", 0.0, -12.53, 0.0], ["V", -9.4, -9.39, 0.01], ["V", -9.4, -6.27, 0.01], ["V", -9.41, -12.53, 6.27], ["V", -1.56, -4.69, -1.56], ["V", 0.0, -9.39, 3.13], ["V", -4.7, -7.83, 4.7], ["V", -1.57, -4.7, 1.56], ["V", -10.97, -4.7, 4.7], ["W", -9.4, -18.79, -3.13], ["W", -7.82, -17.22, -4.7], ["W", -6.26, -15.66, -6.27], ["W", -6.26, -18.78, -3.14], ["W", -3.14, -15.67, -6.27], ["W", -1.58, -14.11, -7.85], ["W", -1.58, -17.22, -4.7], ["W", -14.1, -14.1, -4.7], ["W", -12.54, -12.52, -6.28], ["W", -14.1, -17.23, -1.56], ["W", -12.53, -15.66, -3.13], ["W", -10.97, -14.09, -4.7], ["W", -9.39, -12.54, -6.28], ["W", -7.83, -10.97, -7.84], ["W", -6.25, -9.41, -9.41], ["W", -4.7, -7.84, -10.97], ["W", -12.54, -18.79, 0.0], ["W", -10.97, -17.23, -1.56], ["W", -9.4, -15.66, -3.13], ["W", -7.83, -14.1, -4.71], ["W", -6.27, -12.54, -6.28], ["W", -4.7, -10.97, -7.85], ["W", -3.14, -9.41, -9.42], ["W", -7.83, -17.23, -1.56], ["W", -6.26, -15.67, -3.14], ["W", -4.7, -14.11, -4.7], ["W", -3.13, -12.53, -6.27], ["W", -1.57, -10.96, -7.84], ["W", -4.7, -17.22, -1.57], ["W", -3.13, -15.66, -3.13], ["W", -1.57, -14.1, -4.69], ["W", -0.01, -15.65, -3.12], ["W", -15.66, -9.41, -6.28], ["W", -14.1, -7.84, -7.83], ["W", -14.1, -10.96, -4.71], ["W", -12.54, -9.41, -6.27], ["W", -10.96, -7.83, -7.83], ["W", -14.1, -14.1, -1.56], ["W", -12.53, -12.53, -3.13], ["W", -10.96, -10.96, -4.7], ["W", -9.4, -9.4, -6.27], ["W", -7.83, -7.83, -7.83], ["W", -6.27, -6.26, -9.41], ["W", -12.54, -15.66, 0.01], ["W", -10.96, -14.1, -1.56], ["W", -9.4, -12.53, -3.13], ["W", -7.83, -10.96, -4.7], ["W", -6.26, -9.4, -6.27], ["W", -4.7, -7.83, -7.84], ["W", -3.13, -6.27, -9.41], ["W", -10.96, -17.22, 1.58], ["W", -9.39, -15.67, 0.01], ["W", -7.83, -14.1, -1.56], ["W", -6.27, -12.53, -3.13], ["W", -4.7, -10.97, -4.7], ["W", -3.13, -9.4, -6.27], ["W", -1.57, -7.83, -7.84], ["W", -6.27, -15.67, 0.01], ["W", -4.69, -14.1, -1.56], ["W", -3.12, -12.54, -3.12], ["W", -1.56, -10.96, -4.7], ["W", -3.12, -15.64, -0.01], ["W", -0.01, -12.53, -3.11], ["W", -0.01, -15.63, -0.01], ["W", -14.09, -7.83, -4.7], ["W", -12.52, -6.26, -6.25], ["W", -14.1, -10.96, -1.56], ["W", -12.53, -9.39, -3.12], ["W", -10.96, -7.82, -4.7], ["W", -9.4, -6.26, -6.25], ["W", -12.53, -12.53, 0.01], ["W", -10.95, -10.95, -1.55], ["W", -9.4, -9.39, -3.12], ["W", -7.83, -7.83, -4.69], ["W", -6.26, -6.26, -6.26], ["W", -4.7, -4.69, -7.83], ["W", -12.55, -15.64, 3.15], ["W", -10.97, -14.09, 1.58], ["W", -9.4, -12.52, 0.01], ["W", -7.84, -10.95, -1.55], ["W", -6.27, -9.39, -3.12], ["W", -4.7, -7.83, -4.69], ["W", -3.13, -6.26, -6.27], ["W", -9.39, -15.67, 3.13], ["W", -7.83, -14.1, 1.57], ["W", -6.26, -12.52, 0.0], ["W", -4.69, -10.96, -1.56], ["W", -3.13, -9.4, -3.13], ["W", -1.56, -7.83, -4.7], ["W", -6.28, -15.66, 3.13], ["W", -4.7, -14.09, 1.57], ["W", -3.11, -12.53, 0.0], ["W", -1.55, -10.98, -1.55], ["W", -14.1, -10.96, 1.58], ["W", -1.56, -14.08, 1.55], ["W", 1.56, -14.08, 1.56], ["W", -15.66, -6.26, -3.13], ["W", -14.09, -7.82, -1.56], ["W", -12.52, -6.26, -3.13], ["W", -12.52, -9.39, 0.01], ["W", -10.94, -7.83, -1.54], ["W", -9.41, -6.26, -3.12], ["W", -7.84, -4.7, -4.7], ["W", -12.54, -12.53, 3.15], ["W", -10.96, -10.95, 1.57], ["W", -7.85, -7.83, -1.54], ["W", -6.27, -6.26, -3.12], ["W", -4.7, -4.69, -4.7], ["W", -10.97, -14.08, 4.72], ["W", -9.4, -12.52, 3.15], ["W", -7.84, -10.95, 1.57], ["W", -6.28, -9.39, 0.01], ["W", -4.69, -7.82, -1.56], ["W", -3.12, -6.25, -3.12], ["W", -1.56, -4.69, -4.69], ["W", -9.41, -15.65, 6.27], ["W", -7.85, -14.08, 4.71], ["W", -6.27, -12.52, 3.14], ["W", -4.7, -10.96, 1.57], ["W", -3.13, -9.39, 0.01], ["W", -1.56, -7.82, -1.56], ["W", -4.7, -14.09, 4.7], ["W", -3.13, -12.52, 3.13], ["W", -1.55, -10.96, 1.57], ["W", 0.0, -9.4, 0.01], ["W", -1.56, -14.09, 4.7], ["W", 0.0, -12.51, 3.12], ["W", 1.56, -10.96, 1.56], ["W", -14.1, -4.69, -1.56], ["W", -14.1, -7.82, 1.59], ["W", -12.52, -6.26, 0.01], ["W", -10.96, -4.71, -1.56], ["W", -12.53, -9.39, 3.14], ["W", -10.95, -7.83, 1.56], ["W", -7.84, -4.71, -1.55], ["W", -6.26, -3.13, -3.13], ["W", -10.96, -10.97, 4.71], ["W", -9.4, -9.39, 3.13], ["W", -7.85, -7.83, 1.56], ["W", -6.28, -6.26, 0.0], ["W", -4.69, -4.7, -1.56], ["W", -3.12, -3.13, -3.13], ["W", -10.96, -14.09, 7.83], ["W", -7.84, -10.97, 4.71], ["W", -6.26, -9.38, 3.14], ["W", -4.7, -7.83, 1.58], ["W", -3.11, -6.25, 0.01], ["W", -7.85, -14.09, 7.83], ["W", -6.28, -12.53, 6.27], ["W", -4.7, -10.95, 4.7], ["W", -3.13, -9.39, 3.14], ["W", -1.56, -7.82, 1.58], ["W", -0.02, -6.24, 0.0], ["W", -3.13, -12.51, 6.27], ["W", -1.56, -10.95, 4.7], ["W", -0.01, -12.52, 6.27], ["W", 1.55, -10.95, 4.69], ["W", -14.11, -4.7, 1.58], ["W", -12.53, -6.26, 3.14], ["W", -10.96, -4.71, 1.57], ["W", -9.4, -3.14, 0.0], ["W", -12.55, -9.4, 6.28], ["W", -10.97, -7.82, 4.7], ["W", -9.41, -6.26, 3.13], ["W", -7.84, -4.71, 1.56], ["W", -6.26, -3.13, 0.0], ["W", -10.98, -10.97, 7.83], ["W", -9.41, -9.41, 6.27], ["W", -7.83, -7.83, 4.7], ["W", -6.26, -6.28, 3.14], ["W", -4.69, -4.7, 1.57], ["W", -3.11, -3.15, 0.0], ["W", -1.57, -1.57, -1.57], ["W", -9.41, -12.53, 9.39], ["W", -7.85, -10.97, 7.82], ["W", -6.26, -9.39, 6.26], ["W", -3.13, -6.27, 3.13], ["W", -0.01, -3.15, 0.0], ["W", -1.57, -7.84, 4.69], ["W", -0.01, -6.26, 3.12], ["W", -12.53, -3.15, 3.14], ["W", -12.54, -6.26, 6.26], ["W", -9.41, -3.14, 3.14], ["W", -7.83, -1.57, 1.57], ["W", -7.84, -4.7, 4.7], ["W", -6.27, -3.14, 3.13], ["W", -4.7, -1.56, 1.57], ["W", 3.12, -12.53, 6.26]]}, "notes_on_the_results": {"doubts": ["In r²SCAN, PBEsol and LDA a higher range of η moves the value by over 20%."]}, "run_times": ["relaxations with the learned potential PET-MAD, and not DFT, 4 runs (200 atoms): 22 to 24 s each on 4 vCPUs (AMD EPYC).", "PBEsol test for moments, in VASP, 3 runs (200 atoms): 1,692 to 2,469 s each on 32 vCPUs (AMD EPYC).", "PBEsol relaxation, in VASP, 4 runs (200 atoms): 775 to 1,680 s each on 32 vCPUs (AMD EPYC).", "r²SCAN single point with optical matrix elements, in VASP, 6 runs (200 atoms): 2,029 to 5,665 s each on 32 vCPUs (AMD EPYC).", "PBEsol single point with optical matrix elements, in VASP, 6 runs (200 atoms): 1,462 to 4,025 s each on 32 vCPUs (AMD EPYC, Intel Xeon).", "LDA single point with optical matrix elements, in VASP, 6 runs (200 atoms): 1,051 to 4,110 s each on 32 vCPUs (AMD EPYC, Intel Xeon)."]}